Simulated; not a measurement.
{"material": "amorphous Ta₅₁Si₂₆Ti₂₃ oxide", "nominal_atomic_percent": {"O": 69.28, "Si": 7.99, "Ta": 15.67, "Ti": 7.07}, "how_its_cells_were_made": "The learned potential PET-MAD-S 1.6 cooled 6 melts of about 102 atoms (starting temperature 4000 to 4500 K) at 88 to 99 K/ps, with its pressure corrected to DFT's, to 45% of their starting temperature, and then to 300 K in a few ps. VASP, in r²SCAN+rVV10 without spin, then relaxed each glass's atoms and volume at 0 K. Springs kept the hot anions from pairing. So fast a quench leaves more disorder than a real glass has, and the composition may really crystallise or unmix.", "cell": "Number 3 of 6. One cell's values scatter about the glass's.", "atoms_in_the_cell": {"O": 70, "Si": 8, "Ta": 16, "Ti": 7}, "structure": {"method": "A learned potential's quench, last relaxed in r²SCAN+rVV10 by our DFT code.", "cubic_cell_side_angstrom": 11.107, "positions_angstrom": {"O": [[8.1, 0.4, 0.96], [8.32, 4.17, 0.2], [8.98, 2.51, 5.41], [1.07, 8.02, 1.69], [5.44, 4.2, 9.32], [2.23, 9.42, 6.74], [9.65, 1.91, 10.58], [0.67, 8.58, 4.18], [7.63, 5.8, 4.46], [0.02, 5.55, 8.61], [1.01, 8.42, 10.28], [6.55, 1.77, 7.14], [5.88, 8.99, 3.84], [9.48, 7.62, 3.68], [2.37, 4.2, 5.12], [9.02, 8.35, 10.3], [1.27, 0.52, 4.38], [6.21, 8.99, 7.63], [4.69, 8.17, 5.77], [3.53, 8.92, 2.13], [8.17, 9.68, 2.97], [0.64, 0.55, 0.91], [2.09, 1.1, 9.55], [3.96, 10.52, 8.57], [0.59, 5.68, 3.92], [10.61, 10.3, 6.11], [3.62, 7.06, 0.29], [6.06, 3.04, 4.9], [10.9, 10.75, 9.47], [3.95, 4.79, 7.1], [2.77, 0.67, 2.25], [3.97, 3.21, 2.94], [7.57, 1.8, 3.33], [7.56, 6.82, 1.91], [1.33, 2.98, 2.37], [3.78, 7.55, 8.34], [9.8, 6.06, 6.3], [7.91, 10.6, 5.85], [1.3, 6.19, 6.45], [1.78, 3.38, 7.56], [7.76, 4.31, 6.4], [6.06, 6.12, 7.16], [11.03, 7.99, 7.77], [5.12, 4.88, 0.74], [4.82, 6.74, 2.7], [3.21, 9.8, 4.32], [2.75, 5.21, 1.85], [4.66, 1.2, 10.28], [8.73, 3.48, 8.74], [6.73, 10.03, 10.09], [9.28, 4.15, 3.09], [6.81, 4.17, 2.7], [10.22, 0.93, 2.94], [2.85, 6.8, 4.46], [0.74, 3.2, 10.32], [5.06, 10.73, 6.15], [6.07, 7.07, 9.63], [5.09, 0.91, 3.91], [3.73, 2.2, 6.29], [7.57, 7.97, 5.48], [8.93, 9.59, 8.09], [9.31, 0.98, 7.56], [3.25, 3.07, 0.41], [2.96, 5.23, 9.51], [5.44, 10.69, 1.43], [3.08, 10.17, 10.94], [8.27, 7.07, 8.1], [10.1, 6.09, 1.56], [7.01, 2.14, 10.2], [5.84, 2.17, 1.22]], "Si": [[3.02, 3.64, 6.49], [11.03, 6.46, 7.25], [9.2, 10.62, 6.86], [3.41, 0.23, 9.84], [4.15, 5.99, 1.44], [1.81, 5.71, 4.99], [2.77, 3.58, 1.92], [8.45, 2.95, 10.25]], "Ta": [[7.61, 7.93, 3.41], [7.32, 8.36, 9.14], [4.8, 5.84, 8.5], [6.47, 0.39, 0.09], [7.85, 6.25, 6.42], [1.41, 4.38, 9.09], [2.46, 8.51, 0.51], [7.92, 3.81, 4.37], [3.99, 9.09, 7.32], [4.09, 10.73, 2.85], [10.51, 8.91, 9.34], [1.18, 9.95, 5.22], [5.05, 3.21, 10.9], [11.03, 7.06, 2.86], [0.32, 1.23, 10.38], [8.25, 2.5, 7.16]], "Ti": [[5.71, 2.7, 3.03], [4.1, 7.99, 3.93], [8.47, 5.13, 1.75], [5.28, 1.48, 5.79], [8.53, 0.41, 2.74], [6.41, 9.49, 5.77], [0.91, 1.23, 2.7]]}}, "density": {"method": "The volume that VASP's r²SCAN+rVV10 gave after the learned potential's quench.", "known_error": "It was 4% from the measured density (root mean square) in 45 oxide glasses and dense films.", "g_per_cm3": 5.54}, "thermal_conductivity": {"method": "Calculated by the harmonic theory of Allen and Feldman, in r²SCAN+rVV10 without spin, by our plane-wave PAW DFT code. That relaxed the cell's atoms again at its volume, to 0.003 eV/Å, and found its force constants by perturbation theory, at 500 eV and Γ. They were interpolated to 4×4×4 wavevectors, with the long-ranged forces of the Born charges. A mode's diffusivity sums its couplings to the others by the heat flux, and we gave that sum's delta function a Gaussian's standard deviation of 1.2 meV, which is four spacings of the lower half of the modes. The modes have Bose–Einstein statistics, and the structure is frozen at every temperature. Anharmonicity, the long free paths of sound waves, any electrons' heat and a film's interfaces are left out.", "known_error": "It usually reads low, and it failed its check on films. For about 55 bulk oxide glasses at room temperature, it gave a median 0.8 of the measured value, and 0.65 to 1.1 for eight in ten. About a quarter of those were measured as diffusivities, which we multiplied by our own heat capacities. For 19 oxide and nitride films the median was 0.8 too, but that range was 0.5 to 1.6, and it predicted the changes between one laboratory's films no better than assuming none. In–Zn and In–Ga–Zn oxides read 0.45 to 0.75, and no oxide of Hf or Zr could be checked. Other temperatures are nearly unchecked, and the cold values can be much lower still, as Si₃N₄'s was at 100 K.", "at_300_k_w_per_m_k": 0.662, "along_x_y_and_z_at_300_k_w_per_m_k": [0.673, 0.688, 0.626], "by_temperature_w_per_m_k": {"100 K": 0.329, "150 K": 0.452, "200 K": 0.541, "250 K": 0.61, "300 K": 0.662, "400 K": 0.735, "500 K": 0.78, "600 K": 0.809}}, "dielectric_response": {"method": "Perturbation theory in r²SCAN+rVV10 by our DFT code, on a shifted 2×2×2 mesh, with the ions' part from the harmonic modes at Γ. One soft mode can dominate that part in a cell.", "known_error": "These weren't themselves checked against measurements. In 356 oxide cells both constants were a median 2% above those of a method in VASP, whose static constant erred by about 25% against measured oxides. That one was 1.6 to 1.8 times too high for five of nine films with much La or Zr, and only 0.4 to 0.6 of the four highest measured constants, those of Nb₂O₅, SrTa₂O₆, LaLuO₃ and a bismuth borate.", "electronic_dielectric_constant": 3.88, "static_dielectric_constant": 15.3, "mean_born_charges_e": {"O": -2.31, "Si": 4.05, "Ta": 5.91, "Ti": 4.93}}, "run_times": ["r²SCAN+rVV10 relaxation, perturbation theory with a field and Allen–Feldman sums in our DFT code (101 atoms): 627 s on 16 vCPUs (AMD EPYC)."]}